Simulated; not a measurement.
{"property": "adsorption energy", "adsorbate": "ZnEt2", "adsorbate_name": "diethylzinc", "adsorbate_formula": "C4H10Zn", "surface": "bare Nb(110)", "series": ["Adsorption of ZnEt2 on the close-packed faces of bare metals, changing the metal"], "definition": "The energy of the slab with one adsorbate, less those of the relaxed clean slab and the free adsorbate, so that a negative one means binding. It has no zero-point, thermal or spin–orbit term.", "method": "Plane-wave PAW DFT, with a dipole correction and Gaussian smearing of 0.2 eV, extrapolated to none. r²SCAN+rVV10 relaxed the slabs at a cutoff of 570 eV with a Γ-centred 3×3 mesh. rev-vdW-DF2 and vdW-DF2 each relaxed the lowest structure and its references again, with no search of its own (so a looser form may be lower in it) and with the slab scaled to its own lattice, at 510 eV (570 for vdW-DF2). The free adsorbate is in a box, at Γ with 0.01 eV of smearing, relaxed from a conformer that the learned potential OrbMol chose. The DFT code's cutoffs are the middle of a smooth edge, and its single points have its search for lower electronic states. The slab's runs have no spin.", "slab": "The slab was cut from the bulk crystal, with 4 atomic layers. The lowest 2 are held at the bulk's places. Its cell has 64 Nb, and one adsorbate on one side, which is 0.81 per nm².", "search": "The learned potential PET-MAD with D3 and another learned potential proposed poses from 240 starts and 48 further moves. DFT took a few steps in 12 trials, and went on to relax 6. The search was for the whole molecule, and didn't look for its reactions, whose products may lie much lower. Starts were put in contact, so a barrier may lie between the gas and a structure here.", "known_errors": "Against 16 measured energies of NH₃ and small organic molecules on Cu, Ag, Au and Pt, r²SCAN+rVV10 failed our check. It missed them by 0.22 eV on average (31% of their mean), always binding too strongly, and changes between like cases by 0.22 eV (42%). The other methods' errors in the energies were 11% in rev-vdW-DF2, 34% in vdW-DF2 and 55% in RPBE (4 cases). None of those adsorbates had Zn. Against the RPA on its own structures, on Cu, Ru, Mo and TiN, r²SCAN+rVV10 bound molecules more strongly by 0.42 eV on average (44%, in 38 cases), and atoms and radicals by 0.45 eV (12%, in 17). rev-vdW-DF2 did so by 21% and 13%. In 70 random cases, two searches that were at least as thorough as this one differed by over 0.05 eV in five (by up to 1.2 eV, or about 50%), and in a sixth only one of them found a minimum with the molecule whole. So a lower structure is missed in a few per cent or more. In 25 cases, 1.3 to 2 times the area moved the energy by 0.02 eV on average (1%), and 0.19 at most. On ten metallic faces two more held layers moved CO's and O's energies by 0.06 eV on average (2%), and by 0.13 at most.", "adsorption_energy_eV": {"r²SCAN+rVV10": -1.83, "rev-vdW-DF2": -1.49, "vdW-DF2": null}, "why_null": {"vdW-DF2": "It didn't keep this form in that functional. It is split into C2H5Zn (bonded to the surface's Nb) and C2H5 (bonded to the surface's Nb). Within the adsorbate 1 Zn–C bond opened."}, "agreement": "The 2 functionals agree on the sign. They span 0.34 eV, or 19% of r²SCAN+rVV10's value.", "lower_product_from_another_start": {"about": "So in r²SCAN+rVV10 the whole adsorbate is at best metastable. The barrier to this wasn't calculated and may be high, and other products may lie lower.", "binding": "It is split into C2H5Zn (bonded to the surface's Nb) and C2H5 (bonded to the surface's Nb). Within the adsorbate 1 Zn–C bond opened.", "energy_from_the_same_zero_eV": {"r²SCAN+rVV10": -2.87, "rev-vdW-DF2": -2.47, "vdW-DF2": -1.69}}, "log10_of_the_desorption_rate_per_s": {"about": "Only an estimate, which takes the binding energy for the barrier. Its prefactor of 1e16 per second is assumed, and could be off by two or three powers of ten. Each 0.1 eV of error in the energy is about another, and r²SCAN+rVV10 mostly binds too strongly, so the true rate is probably higher, and may lie outside the range. A reaction may come first.", "150 °C": {"r²SCAN+rVV10": -6, "range_over_the_functionals": [-6, -2]}, "300 °C": {"r²SCAN+rVV10": 0, "range_over_the_functionals": [0, 3]}}, "in_r²SCAN+rVV10": {"geometry": {"about": "A bond here is a distance within 0.4 Å of the sum of two covalent radii, or 0.3 Å with H.", "binding": "Its Zn is bonded to 3 Nb of the surface; 1 of its C is bonded to 1 Nb of the surface; 1 of its H is bonded to 1 Nb of the surface.", "bonds_to_the_surface": {"adsorbate Zn (which had bonds to 2 C) to surface Nb": {"ang": [2.71, 2.78, 2.96], "bond_index_ICOBI": [0.16, 0.2, 0.12]}, "adsorbate C (which had bonds to 1 C, 2 H and 1 Zn) to surface Nb": {"ang": [2.31], "bond_index_ICOBI": [0.52]}, "adsorbate H (which had bonds to 1 C) to surface Nb": {"ang": [2.14], "bond_index_ICOBI": [0.07]}}, "height_of_its_lowest_Zn_over_the_outermost_Nb_ang": 2.26, "its_most_changed_bonds_free_and_adsorbed_ang": {"Zn–C": [[1.93, 2.192], [1.93, 1.975]], "C–H": [[1.096, 1.143], [1.092, 1.104], [1.092, 1.1], [1.092, 1.095]], "C–C": [[1.534, 1.523], [1.534, 1.525]]}, "angles_free_and_adsorbed_deg": {"at its bonded Zn": [[179.8], [117.2]]}, "largest_move_in_the_slab_but_for_H_ang": {"Nb": 0.3}, "shortest_distance_to_its_periodic_images_ang": 6.19}, "parts_of_the_energy_eV": {"straining_the_slab": 0.28, "straining_the_adsorbate": 1.33, "between_its_periodic_images_without_the_slab": 0.0, "joining_the_two_in_those_shapes": -3.44}, "rVV10's_term_within_the_whole_eV": -0.51, "bader_charges_e": {"net_on_the_adsorbate's_atoms": -0.64, "at_its_closest_bonds_before_and_after": {"adsorbate C (which had bonds to 1 C, 2 H and 1 Zn)": [-0.31, -0.44], "adsorbate Zn (which had bonds to 2 C)": [0.78, 0.29], "adsorbate H (which had bonds to 1 C)": [-0.03, -0.09], "surface Nb": [-0.11, 0.35]}}, "dipole_of_the_free_adsorbate_debye": 0.04, "work_function_clean_and_covered_eV": [4.67, 4.31], "d_band_centre_of_the_clean_site_from_the_fermi_level_eV": {"Nb": 0.98}, "other_relaxed_structures": [{"binding": "1 of its C is bonded to 1 Nb of the surface; its Zn is bonded to 3 Nb of the surface; 1 of its H is bonded to 1 Nb of the surface.", "closest_bonds": ["adsorbate C (which had bonds to 1 C, 2 H and 1 Zn) to surface Nb, 2.32 Å", "adsorbate Zn (which had bonds to 2 C) to surface Nb, 2.79 Å"], "energy_from_the_same_zero_eV": -1.81}, {"binding": "Its Zn is bonded to 4 Nb of the surface; 2 of its C are each bonded to 1 Nb of the surface; 2 of its H are each bonded to 1 Nb of the surface.", "closest_bonds": ["adsorbate Zn (which had bonds to 2 C) to surface Nb, 2.73 Å", "adsorbate Zn (which had bonds to 2 C) to surface Nb, 2.73 Å"], "energy_from_the_same_zero_eV": -1.8}, {"binding": "Its Zn is bonded to 3 Nb of the surface; 1 of its C is bonded to 1 Nb of the surface; 1 of its H is bonded to 1 Nb of the surface.", "closest_bonds": ["adsorbate Zn (which had bonds to 2 C) to surface Nb, 2.69 Å", "adsorbate Zn (which had bonds to 2 C) to surface Nb, 2.75 Å"], "energy_from_the_same_zero_eV": -1.78}], "structure": {"about": "In Å, from the slab's nearest atom, with z along the outward normal.", "cell_ang": [[11.411, 0.0, 0.0], [-3.804, 10.758, 0.0], [0.0, 0.0, 31.0]], "adsorbate": ["Zn 1.45 1.16 1.97", "C 0.26 -1.57 2.93", "C -0.19 -0.26 2.29", "H -0.49 -1.98 3.62", "H 0.44 -2.37 2.18", "H 1.20 -1.44 3.47", "H -0.50 0.44 3.08", "H -1.18 -0.43 1.74", "C 3.85 2.22 3.36", "C 2.39 1.82 3.58", "H 3.93 3.03 2.62", "H 4.33 2.57 4.27", "H 4.45 1.38 2.98", "H 2.32 1.04 4.34", "H 1.82 2.67 3.95"], "nearest_atoms_of_the_slab": ["Nb 0.00 0.00 0.00", "Nb 0.98 -2.74 -0.27", "Nb -2.93 -0.01 -0.30", "Nb 1.86 2.67 -0.33", "Nb 2.87 -0.03 -0.34", "Nb 4.71 2.66 -0.27", "Nb -1.92 -2.75 -0.36", "Nb -0.95 2.65 -0.28", "Nb 3.77 5.34 -0.31", "Nb 5.71 -0.04 -0.29"]}}, "as_the_other_functionals_relaxed_it": {"rev-vdW-DF2": {"lattice_longer_by_percent": 0.0, "bond_from_its_Zn_to_Nb_ang": 2.73}}, "orbital_levels_from_the_vacuum_eV": {"about": "An empty level within 1.2 eV of the vacuum is left out.", "r²SCAN+rVV10": {"free_adsorbate": {"highest_filled": -5.64}}}, "runs_below": "They are those on the slab with its adsorbate, and any that ran out of memory. The references' had like inputs, and are left out with their warnings. The first steps were stopped after six on purpose, which the DFT code can call a failure.", "run_times": ["run in the DFT code that needed more memory, 5 runs: 34 to 273 s each on 8 vCPUs (AMD EPYC, Intel Xeon).", "relaxations with a learned potential, and not DFT (79 atoms): 43 s on one shared H100.", "search for poses with the learned potential PET-MAD-S 1.6.0 and D3 (79 atoms): 625 s on 16 vCPUs (Intel Xeon).", "r²SCAN+rVV10 first steps from several poses in the DFT code, 4 runs (79 atoms): 2,107 to 2,849 s each on 8 vCPUs (AMD EPYC, Intel Xeon).", "r²SCAN+rVV10 relaxation, 6 runs (79 atoms): 188 to 2,440 s each on 8 vCPUs (AMD EPYC, Intel Xeon).", "r²SCAN+rVV10 single point, 5 runs (79 atoms): 182 to 1,679 s each on 16 vCPUs (AMD EPYC, Intel Xeon).", "rev-vdW-DF2 relaxation, 2 runs (79 atoms): 1,213 to 1,997 s each on 8 vCPUs (AMD EPYC, Intel Xeon).", "rev-vdW-DF2 single point, 2 runs (79 atoms): 141 to 181 s each on 16 vCPUs (Intel Xeon).", "vdW-DF2 relaxation, 2 runs (79 atoms): 811 to 1,144 s each on 16 vCPUs (AMD EPYC).", "vdW-DF2 single point, 2 runs (79 atoms): 85 to 95 s each on 16 vCPUs (AMD EPYC)."]}